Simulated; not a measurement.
{"formula": "FrRb3H4", "space_group": "I4/mmm", "property": "relaxed structure and formation energy", "method": {"name": "r²SCAN+rVV10", "program": "dft", "known_error": "On compounds with a large volume per atom in our tests, it missed measured formation enthalpies by 0.06 eV per atom and volumes by 1.7% on average."}, "notes": ["A learned potential took the relaxation's first steps, and DFT finished it. No distortion of lower symmetry was looked for, except any that an order of spins or orbitals brings, so the crystal may be unstable against one.", "The values with spin–orbit coupling rest on a further run, with no atom moved. All the others leave it out.", "The hull is built from a list of measured and predicted phases of these elements, in the same method. Most of those were relaxed by a learned potential and then loosely by DFT, which in a few left the potential's cell as it was.", "The formation energy leaves out zero-point energy, which matters with so much hydrogen.", "A label such as Rb1 counts that element's sites, in the structure's order.", "The formation energy is relative to bcc Fr (a calculated form, as the solid has never been made), bcc Rb and H₂ molecules.", "Our list of phases has no other structure of this formula, so none was compared.", "Nearly all the compounds of Fr from which the hull is built are copies of like elements' compounds, so a missing competing phase is likelier than usual.", "Francium has no stable isotope, so this crystal is radioactive.", "The gap in r²SCAN+rVV10 is typically 20 to 30% too narrow, by our tests."], "structure": {"cell": {"a": 6.103, "c": 12.134}, "sites": [["Fr", "2a", 0, 0, 0], ["Rb", "2b", 0, 0, 0.5], ["Rb", "4d", 0, 0.5, 0.25], ["H", "4c", 0, 0.5, 0], ["H", "4e", 0, 0, 0.2624]], "relaxed_in": "r²SCAN+rVV10", "before_relaxation": {"source": "a guess, made by putting other elements into another crystal's structure, with its cell estimated from like compounds, by learned potentials and a fit to DFT's volumes", "space_group": "I4/mmm", "cell": {"a": 6.157, "c": 12.276}, "sites": [["Fr", "2a", 0, 0, 0], ["Rb", "2b", 0, 0, 0.5], ["Rb", "4d", 0, 0.5, 0.25], ["H", "4c", 0, 0.5, 0], ["H", "4e", 0, 0, 0.2607]]}}, "values": {"formation_energy_eV_per_atom": -0.251, "energy_above_hull_meV_per_atom": 15, "band_gap_eV": 2.59, "gap_is_direct": true, "least_direct_gap_eV": 2.59, "density_g_per_cm3": 3.55, "volume_Å3_per_atom": 28.24, "magnetic_order": "none", "formation_energy_with_spin_orbit_eV_per_atom": -0.253, "band_gap_with_spin_orbit_eV": 2.53, "least_direct_gap_with_spin_orbit_eV": 2.53, "dimensions_of_bonding": 3, "is_polar": false, "nearest_neighbours_Å": {"Rb–H": 2.88, "Fr–H": 3.05}, "neighbours": {"Fr": "6 H (4 at 3.05 and 2 at 3.18 Å) [FrH₆ octahedron]", "Rb1": "6 H (2 at 2.88 and 4 at 3.05 Å) [RbH₆ octahedron]", "Rb2": "6 H (2 at 3.03 and 4 at 3.06 Å) [RbH₆ octahedron]", "H1": "4 Rb (2 at 3.03 and 2 at 3.05 Å) and 2 Fr at 3.05 Å", "H2": "5 Rb (1 at 2.88 and 4 at 3.06 Å) and 1 Fr at 3.18 Å"}, "lowest_mixture_of_other_formulas": [{"formula": "RbH", "space_group": "Fm-3m", "share_of_atoms": 0.75, "formation_energy_eV_per_atom": -0.279, "structure_is_from": "the Materials Project"}, {"formula": "FrH", "space_group": "Fm-3m", "share_of_atoms": 0.25, "formation_energy_eV_per_atom": -0.226, "structure_is_by_analogy": true}], "energy_above_that_mixture_meV_per_atom": 15}, "notes_on_the_results": {"notes": ["The relaxed crystal is itself among the listed phases, one built by analogy with a form of CsRb₃H₄.", "No moments survive from a start with parallel spins.", "The band gap is direct, at the zone-boundary point k = (0.5, 0.5, 0). Here k is in the reciprocal axes of the conventional cell."]}, "run_times": {"relaxation_and_ground_state": ["The learned potential PET-MAD, first guess at the structure, which DFT may not use (8 atoms): 15 s on 4 vCPUs (AMD EPYC).", "r²SCAN+rVV10 single point, 3 runs (8 atoms): from 9 s (32 k-points) to 27 s (36 k-points, spin-polarised) on 4 vCPUs (AMD EPYC), summing to 49 s.", "r²SCAN+rVV10 relaxation (8 atoms, 36 k-points, 5 steps): 37 s on 4 vCPUs (AMD EPYC).", "r²SCAN+rVV10 single point with band energies, 3 runs (8 atoms, 75 k-points): from 12 s (bands at 13 k-points) to 14 s (bands at 10 k-points) on 4 vCPUs (AMD EPYC), summing to 39 s.", "r²SCAN+rVV10+SOC single point with band energies (8 atoms, 32 k-points, bands at 8 k-points): 43 s on 4 vCPUs (AMD EPYC).", "Together these used 12 vCPU-minutes."]}}